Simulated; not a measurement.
{"formula": "CuCdZnF6", "space_group": "P-31c", "property": "effective masses", "method": {"name": "r²SCAN without spin–orbit coupling or phonons, as the bare bands' conductivity masses, averaged over each edge's carriers at 300 K", "program": "The DFT code and BoltzTraP2 26.3.1"}, "notes": ["A carrier's mass is the harmonic mean over directions.", "The distance to the next band is the least at one k-point, among the states within 0.1 eV of the edge.", "The masses are averaged over magnetic domains.", "The moments are held in their order, which a real crystal may have lost at 300 K. Another order, even of nearly the same energy, can halve or double a heavy mass.", "Values are capped at 50 mₑ. A heavier mass is only rough, and the interpolation's noise can make it far too light.", "Coordinates of k are in the reciprocal axes of the conventional cell.", "The remaining notes are on the crystal's structure and ground state.", "r²SCAN can choose the wrong magnetic order, or give one to a crystal that really has none."], "caution": "Some of these results are doubtful; see the notes after them.", "structure": {"cell": {"a": 5.255, "c": 9.519}, "sites": [["Cu", "2c", "1/3", "2/3", 0.25], ["Cd", "2b", 0, 0, 0], ["Zn", "2d", "2/3", "1/3", 0.25], ["F", "12i", 0.0012, 0.3513, 0.1358]], "relaxed_in": "r²SCAN", "starting_structure": "a calculated one from the Alexandria database"}, "values": {"electron_mass_mₑ": 24, "electron_masses_by_direction_mₑ": {"in the ab plane": 17, "along c": "over 50"}, "electron_density_of_states_mass_mₑ": 18, "effective_density_of_conduction_states_at_300_K_per_cm3": 1.9e+21, "conduction_bottom_at": "near k = (0.22, 0.19, 0.26)", "distance_to_the_next_conduction_band_of_its_spin_eV": 1.22, "hole_mass_mₑ": 24, "hole_masses_by_direction_mₑ": {"in the ab plane": 16, "along c": "over 50"}, "hole_density_of_states_mass_mₑ": 15, "effective_density_of_valence_states_at_300_K_per_cm3": 1.4e+21, "valence_top_at": "Γ", "distance_to_the_next_valence_band_of_its_spin_eV": 0.69}, "ground_state": {"method": "r²SCAN", "program": "dft", "energy_above_hull_meV_per_atom": 42, "magnetic_order": "antiferromagnetic", "kind_of_order_is_decided_in_this_method": false}, "notes_on_the_results": {"notes": ["Electrons, whose edge lies at a point near k = (0.22, 0.19, 0.26): 16.7 mₑ in the ab plane and 380 along c, with a harmonic mean of 24.5. Their density-of-states mass, with all bands and valleys, is 18.0 mₑ. At the edge's own wavevector, the next band of its spin lies 3.14 eV higher. Among the states within 0.1 eV of the edge, that vertical distance falls to about 1.22 eV.", "Holes, whose edge lies at Γ: 16.3 mₑ in the ab plane and 390 along c, with a harmonic mean of 23.9. Their density-of-states mass, with all bands and valleys, is 14.6 mₑ. At the edge's own wavevector, the next band of its spin lies 0.71 eV lower. Among the states within 0.1 eV of the edge, that vertical distance falls to about 0.69 eV.", "The gap of these bands, 1.14 eV, is well under HSE06's, 4.39, but HSE06 can overstate the gaps of such compounds, so either may be the nearer.", "The remaining notes are on the crystal's structure and ground state.", "The magnetic order is undecided, since the lowest states are too close to rank with confidence.", "The gap depends on the order: in r²SCAN and on the same k-points, another state, with a net moment of 1.0 μB per formula unit, has a gap that is 0.12 eV narrower.", "A distortion to a lower symmetry strains the crystal by up to 2.8% and shifts atoms by up to 0.08 Å, which is averaged out in the structure that is given.", "Without a U, the gap in r²SCAN of a compound with moments on an open d shell can be several times too narrow."], "on_the_method": {"known_error": "We have no test on magnets or on bands as narrow as its electrons' and holes', whose masses depend strongly on the functional, and whose real carriers often hop as small polarons."}}, "run_times": {"this_property": ["r²SCAN single point with band energies, 5 runs (18 atoms, 168 k-points, spin-polarised): from 34 s (bands at 1 k-point) to 2.6 min (bands at 320 k-points) on 16 vCPUs (Intel Xeon), summing to 8.6 min.", "BoltzTraP2, band interpolation and Boltzmann transport (18 atoms, 4 bands, 198 irreducible k-points): 3 s on 4 vCPUs (AMD EPYC).", "Together these used 2.3 vCPU-hours."]}}